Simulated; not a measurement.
{"formula": "TiMoCu", "space_group": "P4/nmm", "property": "relaxed structure and formation energy", "method": {"name": "r²SCAN", "program": "dft", "known_error": "On alloys and other crystals with few anions or none in our tests, it missed measured formation enthalpies by 0.05 eV per atom and volumes by 1.5% on average. Its competing phases and elements may have used any of our builds. Put on one zero, their energies agreed within 0.13 meV per atom in nine of ten, but about one magnetic run in fifty ended in another state."}, "notes": ["A learned potential took the relaxation's first steps, and DFT finished it. No distortion of lower symmetry was looked for, except any that an order of spins or orbitals brings, so the crystal may be unstable against one.", "The hull is built from a list of measured and predicted phases of these elements, in the same method. Most of those were relaxed by a learned potential and then loosely by DFT, which in a few left the potential's cell as it was.", "In our tests the cohesive energies of 22 transition metals missed by 0.4 eV per atom on average, and a compound carries its elements' errors in proportion.", "The states at the Fermi level are averaged over about 0.1 eV.", "The formation energy is relative to ω-Ti (lower in r²SCAN than its usual form), bcc Mo and fcc Cu.", "Our list of phases has no other structure of this formula, so none was compared."], "structure": {"origin_choice": 2, "cell": {"a": 3.137, "c": 8.828}, "sites": [["Ti", "2c", 0.25, 0.25, 0.232], ["Mo", "2c", 0.25, 0.25, 0.586], ["Cu", "2c", 0.25, 0.25, 0.9286]], "relaxed_in": "r²SCAN", "before_relaxation": {"source": "a guess, made by putting other elements into another crystal's structure, and relaxing or resizing it with learned potentials", "space_group": "P4/nmm", "origin_choice": 2, "cell": {"a": 3.143, "c": 8.801}, "sites": [["Ti", "2c", 0.25, 0.25, 0.2291], ["Mo", "2c", 0.25, 0.25, 0.5863], ["Cu", "2c", 0.25, 0.25, 0.9283]]}}, "values": {"formation_energy_eV_per_atom": -0.165, "energy_above_hull_meV_per_atom": 0, "cohesive_energy_eV_per_atom": 4.9, "band_gap_eV": 0.0, "states_at_fermi_level_per_eV_per_atom": 0.5, "unenhanced_sommerfeld_coefficient_mJ_per_K2_per_mol_of_atoms": 1.18, "density_g_per_cm3": 7.93, "volume_Å3_per_atom": 14.48, "magnetic_order": "none", "dimensions_of_bonding": 3, "is_polar": false, "nearest_neighbours_Å": {"Cu–Cu": 2.55, "Ti–Cu": 2.63, "Mo–Mo": 2.69}, "neighbours": {"Ti": "5 Cu (4 at 2.63 and 1 at 2.68 Å), 5 Mo (4 at 2.74 and 1 at 3.13 Å) and 4 Ti at 3.14 Å", "Mo": "8 Mo (4 at 2.69 and 4 at 3.14 Å), 5 Ti (4 at 2.74 and 1 at 3.13 Å) and 1 Cu at 3.02 Å", "Cu": "4 Cu at 2.55 Å, 5 Ti (4 at 2.63 and 1 at 2.68 Å) and 1 Mo at 3.02 Å"}, "lowest_mixture_of_other_formulas": [{"formula": "Ti2MoCu2", "space_group": "I4/mmm", "share_of_atoms": 0.556, "formation_energy_eV_per_atom": -0.159, "structure_is_from": "our own calculations"}, {"formula": "TiMo4", "space_group": "R-3m", "share_of_atoms": 0.278, "formation_energy_eV_per_atom": -0.137, "structure_is_from": "OQMD"}, {"formula": "TiCu2", "space_group": "Cmcm", "share_of_atoms": 0.167, "formation_energy_eV_per_atom": -0.129, "structure_is_from": "the Materials Project"}], "energy_above_that_mixture_meV_per_atom": -17}, "notes_on_the_results": {"notes": ["The relaxed crystal is itself among the listed phases, one built by analogy with a form of TiWCu.", "No lower state came from starting with parallel or opposed spins."]}, "run_times": {"relaxation_and_ground_state": ["The learned potential PET-MAD, first guess at the structure, which DFT may not use (6 atoms): 13 s on 4 vCPUs (AMD EPYC).", "r²SCAN single point, 11 runs: from 8 s (6 atoms, 392 k-points, light settings) to 46 s (12 atoms, 196 k-points, spin-polarised, light settings) on 4 vCPUs (Intel Xeon), summing to 3.7 min.", "r²SCAN single point (12 atoms, 192 k-points, spin-polarised, light settings): 16 s on 16 vCPUs (Intel Xeon).", "r²SCAN relaxation (6 atoms, 432 k-points, 7 steps): 19 s on 4 vCPUs (Intel Xeon).", "r²SCAN relaxation (6 atoms, 968 k-points, 5 steps): 11 s on 16 vCPUs (Intel Xeon).", "r²SCAN single point with band energies (6 atoms, 486 k-points, bands at 234 k-points): 25 s on 4 vCPUs (Intel Xeon).", "Together these used 26 vCPU-minutes."]}}